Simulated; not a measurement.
{"formula": "Ba2NiPt3Sb4", "space_group": "P-4m2", "property": "Mössbauer parameters", "of": {"nucleus": "121Sb"}, "method": {"name": "r²SCAN", "program": "dft", "known_error": "In our tests its isomer shifts missed 16 measured ones by 0.5 mm/s on average, and its quadrupole couplings missed 83 measured ones of various elements, three of them Sb's, by 10% in the median."}, "notes": ["The parameters are for atoms at rest. Velocities are for the γ ray of 37.13 keV. The coupling is eQVzz, for the ground level's tabulated quadrupole moment Q of −543 mb (Stone, IAEA, INDC(NDS)-0833, 2021). A site's number counts its element's sites in the structure's order.", "The isomer shift is against InSb, from the density at the nucleus by a straight line that is fitted to the measured shifts of 16 sites. In our tests that line put InSb itself at +0.47 mm/s, and not at zero. How well it ranks similar crystals hasn't been tested.", "Spin–orbit coupling is left out, which can move the gradients at and beside Pt and Sb. In our tests it moved some heavy elements' by next to nothing, and Bi's in Bi₂Se₃ by over half."], "structure": {"cell": {"a": 4.74, "c": 10.632}, "sites": [["Ba", "2g", 0, 0.5, 0.2428], ["Ni", "1a", 0, 0, 0], ["Pt", "1b", 0.5, 0.5, 0], ["Pt", "2g", 0, 0.5, 0.6221], ["Sb", "1c", 0.5, 0.5, 0.5], ["Sb", "1d", 0, 0, 0.5], ["Sb", "2g", 0, 0.5, 0.8809]], "relaxed_in": "r²SCAN", "starting_structure": "a calculated one from the Alexandria database"}, "values": {"sites": {"Sb1": {"isomer_shift_mm_per_s": -0.36, "quadrupole_coupling_mm_per_s": 7.9, "Vzz_1e21_V_per_m2": -18.0, "asymmetry": 0, "Vzz_axis": "along c"}, "Sb2": {"isomer_shift_mm_per_s": -0.38, "quadrupole_coupling_mm_per_s": 8.18, "Vzz_1e21_V_per_m2": -18.7, "asymmetry": 0, "Vzz_axis": "along c"}, "Sb3": {"isomer_shift_mm_per_s": 1.27, "quadrupole_coupling_mm_per_s": 3.13, "Vzz_1e21_V_per_m2": -7.15, "asymmetry": 0.34, "Vzz_axis": "at right angles to c"}}, "mean_isomer_shift_mm_per_s": 0.45}, "ground_state": {"method": "r²SCAN", "program": "dft", "energy_above_hull_meV_per_atom": 22, "magnetic_order": "none"}, "notes_on_the_results": {"notes": ["By Löwdin's projections, Sb1's valence shell holds 1.63 s and 3.30 p electrons, of which the p orbital along the axis of Vzz holds 1.23 electrons, and the two across it 1.03 each on average; Sb2's valence shell holds 1.63 s and 3.29 p electrons, of which the p orbital along the axis of Vzz holds 1.23 electrons, and the two across it 1.03 each on average; Sb3's valence shell holds 1.57 s and 3.56 p electrons, of which the p orbital along the axis of Vzz holds 1.24 electrons, and the two across it 1.16 each on average. These counts move charge from anions to cations, so they compare only between sites with like neighbours, and to about 0.03 electron. In our tests such counts followed large changes of a gradient, but not always those of about 10%. In a few test crystals an s electron was worth about −19 mm/s of shift, and a p electron +1."]}, "run_times": {"this_property": ["r²SCAN single point with electric field gradients (10 atoms, 1,620 k-points): 30 s on 16 vCPUs (AMD EPYC).", "r²SCAN single point with electric field gradients (10 atoms, 768 k-points): 68 s on 4 vCPUs (AMD EPYC).", "r²SCAN single point (10 atoms, 384 k-points): 65 s on 4 vCPUs (AMD EPYC).", "Together these used 17 vCPU-minutes."]}}